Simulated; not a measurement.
{"property": "formation energy and charge levels of a defect in a 2D semiconductor or insulator", "host": "monolayer HfS₂ (1T)", "formula": "HfS2", "defect": "the atoms of O₂ on a site of S", "symbol": "O₂_S", "series": ["Groups on a site of S, in monolayer HfS₂, with what is put in changing", "Monolayers with O₂ on the site of an anion, with the host changing"], "method": "Plane-wave PAW DFT in our DFT code, on a free-standing monolayer that repeats only in its plane, with no symmetry and no vibrations. r²SCAN+rVV10 made 101 rough relaxations in a cell of 36 sites at one k-point, from different sites, remade bonds, random moves and net spins, and from the lowest neutral shapes among 120 relaxations in the learned potential PET-MAD and in another. r²SCAN+rVV10 relaxed the lowest few at each charge in the main cell of 108 sites at Γ, and HSE06, which has no dispersion here, relaxed the lowest few of those, and each charge's shape at the next. r²SCAN+rVV10 also tried HSE06's lowest. rev-vdW-DF2 relaxed only r²SCAN+rVV10's lowest, or failing that HSE06's. Each of these three functionals has its own lattice, which is held. Forces were brought under 0.025 eV/Å. The charges from −2 to +2 were tried. The screened hybrid is a single point on HSE06's structure. It is r²SCAN with a share of exact exchange that follows the sheet's calculated screening, from 10% at short range to 100% at long range. Spin–orbit coupling is only in the values that name it, which are single points with any moment along the normal. Each listed charge's lowest state in the main cell was tested by our DFT code's search for lower electronic states. A charged cell is corrected to a lone defect by our own form of the dielectric-slab correction (after Komsa and others, Phys. Rev. X 4, 031044), with r²SCAN+rVV10's static polarisabilities and the far atoms' potentials.", "lab_check_and_known_error": "This kind missed its lab check for levels, sites and ionisation energies, and passed it for the type of doping. The levels were measured by tunnelling in Mo and W dichalcogenides on substrates, while these sheets are free, and are themselves uncertain by 0.1 to 0.35 eV. With spin–orbit shifts added, HSE06's one-electron levels missed 21 measured depths by 0.30 eV on average (14% of the gap, against a mark of 10%), mostly by being shallower, and ordered 87% of clearly different pairs rightly. Its charge transition levels missed 12 by 0.29 eV (15%), the screened hybrid's by 0.27 (14%), and both ordered only 55% rightly. HSE06 had the measured type of doping in 24 of 26 cases, and the site, shape or spin in 10 of 14, some of them measured on thicker crystals, and two hosts' ionisation energies missed by 3% on average. Before doubtful measurements were set aside those were 25 of 29, 10 of 15 and, for three hosts, 6%. No formation energy was checked against a measurement. In r²SCAN+rVV10, and mostly in Mo and W dichalcogenides, a cell about twice as large moved formation energies and levels by 0.02 eV on average (under 1% of the mean energy or gap), though a shallow carrier's can move by 0.2. In that functional VASP repeated 49 formation energies to 0.02 eV on average (0.7% of their mean size), and 99 levels to under 0.01 eV (0.3% of the gap). In 59 cases from across this kind, a search with three times the starts found an HSE06 state that was over 0.1 eV lower (4% of a typical gap) at 10 of 195 charges, by up to 0.85 eV, though at none in a Mo or W dichalcogenide.", "definitions": "A defect counts as named while its guests stay near their sites and no other atom leaves its own by most of a bond. Other defects of the same atoms, such as swaps, weren't searched in full. Charge transition levels are thermodynamic, between the lowest shapes and spins found at each charge, and include the weakly screened energy of charging a sheet in vacuum. Of the band gaps, only the screened hybrid's and G₀W₀'s have that energy too, so a level just beyond another method's edge (a negative depth) can be inside a free sheet's gap. The screened hybrid's depths can be a few tenths of an eV too large, as its gap is mostly wider than G₀W₀'s and lacks spin–orbit coupling. A substrate or a dielectric would narrow the gap, and make donors and acceptors shallower. A carrier spreads over the cell if its mean weight on the outer half of the atoms is over 60% of that on all. A charge that is only such a carrier isn't counted, and a method that doesn't hold a charge has no value for its levels. A defect that is positive at mid-gap acts as a donor, and one that is negative as an acceptor, while a neutral one may still be a deep trap. There two charges are given where a level lies within 0.1 eV, and a neutral defect's spread carrier counts as given up. The screening length is 2π times the in-plane polarisability. One-electron levels are Kohn–Sham eigenvalues above that method's valence band, aligned by the far atoms with no charge correction. They're among the ten bands on either side of the last filled one, less those that spread over the cell. Without spin or spin–orbit coupling each holds two electrons. HSE06's solid reservoirs have r²SCAN+rVV10's cells, which are scaled to its own minimum unless they hold layers, chains or molecules. In a limit that is rich in one of the host's elements, the monolayer sets the other's, and no further compound is considered. A method in which the monolayer is unstable against its elements has no such limits. Heights count from the bent sheet, and nearest atoms are in Å from the defect's middle, with z along the normal. Moments are Hirshfeld's. A small v is a vacancy.", "notes": ["O₂_S(0) is counted, in r²SCAN+rVV10 and the runs that start from it, with another shape. There: One O lies 0.85 Å inwards from a site of S, with 3 Hf at 2.09 Å. One O lies 0.68 Å from the sheet's middle plane, with 1 S at 1.72 Å and 3 Hf at 2.18 and 2.22 (×2) Å. Of the host's atoms, these have drawn apart: Hf–S from 2.54 to 3.77 Å. The sheet bends by 0.3 Å across the cell.", "In HSE06 the charge +2 is stable over less than 0.15 eV, which is within the method's error."], "host_values": {"lattice_constants_Å": {"HSE06": [3.649], "r²SCAN+rVV10": [3.633], "rev-vdW-DF2": [3.629]}, "bonds_in_HSE06_Å": {"Hf–S": [2.55]}, "band_gap_eV": {"HSE06": 2.18, "screened hybrid": 3.05, "r²SCAN+rVV10": 1.63, "rev-vdW-DF2": 1.22, "r²SCAN+rVV10 with spin–orbit coupling": 1.56, "G₀W₀ from r²SCAN, on HSE06's structure": 3.04}, "valence_band_from_the_vacuum_eV": {"HSE06": -7.06, "screened hybrid": -7.5, "r²SCAN+rVV10": -6.71, "rev-vdW-DF2": -6.52, "r²SCAN+rVV10 with spin–orbit coupling": -6.64}, "static_screening_length_in_r²SCAN+rVV10_Å": 101.8, "carriers_trapped_by_the_perfect_sheet": {"about": "In the same cells and methods, the sheet with no defect was searched for a pair of holes or of electrons that traps itself, from joined atoms and broken bonds, and in HSE06 for a single carrier, from a few distortions. A positive depth means that they are lower trapped than in the band, and a negative one that the state is metastable. No barrier to trapping was calculated, and none of this was checked against a measurement.", "states": [{"carriers": "two holes", "structure_in_HSE06": "Of the host's atoms, these have drawn together: S–S from 3.65 to 2.09 Å. Of the host's atoms, these have drawn apart: Hf–S from 2.55 to 3.66 Å (×2). The sheet bends by 0.2 Å across the cell.", "transition": "(+2/0)", "above_the_valence_band_eV": {"HSE06": -0.27, "screened hybrid": 0.06, "r²SCAN+rVV10": -0.7}}]}, "formation_energy_eV_per_formula_unit": {"HSE06": -5.32, "r²SCAN+rVV10": -5.21, "rev-vdW-DF2": -4.72}}, "formation_energy_when_neutral_eV": {"caution": "Some of these results are doubtful; see the notes after them.", "from O₂ gas and α-S": {"HSE06": -3.28, "r²SCAN+rVV10": -3.69, "rev-vdW-DF2": -3.82}, "on the two limits": "They are lower bounds, since a guest's own compounds with the host's elements may form first, which can raise them by several eV.", "Hf-rich, with O from O₂ gas": {"HSE06": -5.94, "r²SCAN+rVV10": -6.29, "rev-vdW-DF2": -6.18}, "S-rich, with O from O₂ gas": {"HSE06": -3.28, "r²SCAN+rVV10": -3.69, "rev-vdW-DF2": -3.82}, "notes_on_the_results": {"caution": ["At the charge 0, r²SCAN+rVV10 has another shape or spin than HSE06, and rev-vdW-DF2 starts from that."]}}, "charge_with_the_Fermi_level_at_mid_gap": {"HSE06": "0", "screened hybrid": "0", "r²SCAN+rVV10": "0", "rev-vdW-DF2": "0"}, "charges_stable_within_the_gap": {"HSE06": [2, 0, -2], "screened hybrid": [2, 0, -2]}, "charge_transition_levels": [{"transition": "(+2/+1)", "caution": "Some of these results are doubtful; see the notes after them.", "from_the_vacuum_eV": {"HSE06": -6.77, "screened hybrid": -6.91, "r²SCAN+rVV10": -6.92, "r²SCAN+rVV10 with spin–orbit coupling": -6.92}, "above_the_valence_band_eV": {"HSE06": 0.28, "screened hybrid": 0.58, "r²SCAN+rVV10": -0.21, "r²SCAN+rVV10 with spin–orbit coupling": -0.28}, "below_the_conduction_band_eV": {"HSE06": 1.9, "screened hybrid": 2.47, "r²SCAN+rVV10": 1.83, "r²SCAN+rVV10 with spin–orbit coupling": 1.84}, "notes_on_the_results": {"caution": ["At the charge +1 the carrier is lower when spread over the cell in HSE06 and r²SCAN+rVV10, where a higher state that holds it is counted. At the charge +2 the same atoms were 1.2 eV lower as another defect, in r²SCAN+rVV10's rough search, which isn't counted. At the charge +1 the same atoms were 1.0 eV lower as another defect, in r²SCAN+rVV10's rough search, which isn't counted. In HSE06 the charge +1 is never the lowest (negative U)."]}}, {"transition": "(+1/0)", "caution": "Some of these results are doubtful; see the notes after them.", "from_the_vacuum_eV": {"HSE06": -7.29, "screened hybrid": -7.32, "r²SCAN+rVV10": -7.23, "r²SCAN+rVV10 with spin–orbit coupling": -7.21}, "above_the_valence_band_eV": {"HSE06": -0.24, "screened hybrid": 0.18, "r²SCAN+rVV10": -0.52, "r²SCAN+rVV10 with spin–orbit coupling": -0.57}, "below_the_conduction_band_eV": {"HSE06": 2.42, "screened hybrid": 2.88, "r²SCAN+rVV10": 2.14, "r²SCAN+rVV10 with spin–orbit coupling": 2.14}, "notes_on_the_results": {"caution": ["In HSE06 and the screened hybrid the perfect sheet's own level for trapped holes is deeper than this one or within 0.2 eV of it, so in this step the defect holds them little better, if at all. At the charge 0, r²SCAN+rVV10 has another shape or spin than HSE06, and rev-vdW-DF2 starts from that. At the charge +1 the carrier is lower when spread over the cell in HSE06 and r²SCAN+rVV10, where a higher state that holds it is counted. At the charge +1 the same atoms were 1.0 eV lower as another defect, in r²SCAN+rVV10's rough search, which isn't counted. In HSE06 the charge +1 is never the lowest (negative U)."]}}, {"transition": "(0/-1)", "caution": "Some of these results are doubtful; see the notes after them.", "from_the_vacuum_eV": {"HSE06": -4.61, "screened hybrid": -4.76, "r²SCAN+rVV10": -5.04, "rev-vdW-DF2": -5.34, "r²SCAN+rVV10 with spin–orbit coupling": -5.09}, "above_the_valence_band_eV": {"HSE06": 2.45, "screened hybrid": 2.73, "r²SCAN+rVV10": 1.66, "rev-vdW-DF2": 1.18, "r²SCAN+rVV10 with spin–orbit coupling": 1.55}, "below_the_conduction_band_eV": {"HSE06": -0.26, "screened hybrid": 0.32, "r²SCAN+rVV10": -0.04, "rev-vdW-DF2": 0.04, "r²SCAN+rVV10 with spin–orbit coupling": 0.01}, "notes_on_the_results": {"caution": ["A carrier spreads over the cell at one of the two charges, so this value depends on the cell's size. In r²SCAN+rVV10 it moves by +0.09 eV from Γ to the zone's boundary. At the charge 0, r²SCAN+rVV10 has another shape or spin than HSE06, and rev-vdW-DF2 starts from that. In HSE06 the charge -1 is never the lowest (negative U)."]}}, {"transition": "(-1/-2)", "caution": "Some of these results are doubtful; see the notes after them.", "from_the_vacuum_eV": {"HSE06": -6.4, "screened hybrid": -6.43, "r²SCAN+rVV10": -6.09, "rev-vdW-DF2": -5.9, "r²SCAN+rVV10 with spin–orbit coupling": -6.04}, "above_the_valence_band_eV": {"HSE06": 0.66, "screened hybrid": 1.07, "r²SCAN+rVV10": 0.62, "rev-vdW-DF2": 0.61, "r²SCAN+rVV10 with spin–orbit coupling": 0.6}, "below_the_conduction_band_eV": {"HSE06": 1.53, "screened hybrid": 1.99, "r²SCAN+rVV10": 1.0, "rev-vdW-DF2": 0.61, "r²SCAN+rVV10 with spin–orbit coupling": 0.96}, "notes_on_the_results": {"caution": ["A carrier spreads over the cell, so this is a shallow, band-like level whose depth is mostly set by the cell's size, above all in the screened hybrid. In r²SCAN+rVV10 it moves by -0.10 eV from Γ to the zone's boundary. In HSE06 the charge -1 is never the lowest (negative U)."]}}, {"transition": "(+2/0)", "caution": "Some of these results are doubtful; see the notes after them.", "from_the_vacuum_eV": {"HSE06": -7.03, "screened hybrid": -7.11, "r²SCAN+rVV10": -7.07, "rev-vdW-DF2": -7.03, "r²SCAN+rVV10 with spin–orbit coupling": -7.07}, "above_the_valence_band_eV": {"HSE06": 0.02, "screened hybrid": 0.38, "r²SCAN+rVV10": -0.36, "rev-vdW-DF2": -0.51, "r²SCAN+rVV10 with spin–orbit coupling": -0.42}, "below_the_conduction_band_eV": {"HSE06": 2.16, "screened hybrid": 2.67, "r²SCAN+rVV10": 1.99, "rev-vdW-DF2": 1.73, "r²SCAN+rVV10 with spin–orbit coupling": 1.99}, "notes_on_the_results": {"caution": ["At the charge 0, r²SCAN+rVV10 has another shape or spin than HSE06, and rev-vdW-DF2 starts from that. At the charge +2 the same atoms were 1.2 eV lower as another defect, in r²SCAN+rVV10's rough search, which isn't counted."]}}, {"transition": "(0/-2)", "caution": "Some of these results are doubtful; see the notes after them.", "from_the_vacuum_eV": {"HSE06": -5.51, "screened hybrid": -5.6, "r²SCAN+rVV10": -5.57, "rev-vdW-DF2": -5.62, "r²SCAN+rVV10 with spin–orbit coupling": -5.56}, "above_the_valence_band_eV": {"HSE06": 1.55, "screened hybrid": 1.9, "r²SCAN+rVV10": 1.14, "rev-vdW-DF2": 0.9, "r²SCAN+rVV10 with spin–orbit coupling": 1.08}, "below_the_conduction_band_eV": {"HSE06": 0.63, "screened hybrid": 1.16, "r²SCAN+rVV10": 0.48, "rev-vdW-DF2": 0.33, "r²SCAN+rVV10 with spin–orbit coupling": 0.49}, "notes_on_the_results": {"caution": ["At the charge 0, r²SCAN+rVV10 has another shape or spin than HSE06, and rev-vdW-DF2 starts from that."]}}], "agreement_of_the_methods": "HSE06, r²SCAN+rVV10 and rev-vdW-DF2 agree on the sign of the formation energy from the elements, and span 0.54 eV, or 14% of the largest. HSE06, screened hybrid, r²SCAN+rVV10 and rev-vdW-DF2 agree on its charge at mid-gap. From the vacuum, the 3 functionals' (+2/+1) levels span 0.15 eV, or 7% of HSE06's gap. From the vacuum, the 3 functionals' (+1/0) levels span 0.09 eV, or 4% of HSE06's gap. From the vacuum, the 4 functionals' (0/-1) levels span 0.73 eV, or 33% of HSE06's gap. From the vacuum, the 4 functionals' (-1/-2) levels span 0.53 eV, or 24% of HSE06's gap. From the vacuum, the 4 functionals' (+2/0) levels span 0.08 eV, or 4% of HSE06's gap. From the vacuum, the 4 functionals' (0/-2) levels span 0.11 eV, or 5% of HSE06's gap.", "states": [{"charge": 2, "method": "HSE06", "net_spin_μB": 0, "structure": "One S lies 0.97 Å outwards and 1.38 Å sideways from a site of S, with 1 O at 1.66 Å, 1 S at 2.08 Å and 1 Hf at 2.61 Å. From it, that site's other neighbours are 2 Hf at 3.57 and 4.35 Å. One O lies 0.92 Å inwards and 0.08 Å sideways from a site of S, with 3 Hf at 2.03, 2.10 and 2.19 Å. One O lies 0.32 Å inwards and 0.56 Å sideways from a site of S, with 1 S at 1.66 Å and 2 Hf at 2.23 Å. Those two sites are 3.55 Å apart. Of the host's atoms, these have drawn apart: Hf–S from 2.55 to 3.33 Å.", "Bader_charges_e": ["S +0.61", "O -1.36", "O -1.29"], "one_electron_levels_in_the_gap_eV": {"HSE06": [], "r²SCAN+rVV10 with spin–orbit coupling": []}, "charge_correction_eV": 1.96, "nearest_atoms": ["S 0.13 -1.00 -2.45", "O -1.01 1.29 0.42", "O 0.88 -0.30 -1.15", "Hf -1.09 -0.64 -0.17", "S -0.71 -2.77 -1.74", "Hf 0.65 2.54 0.03", "Hf -2.84 2.32 -0.20", "Hf 2.63 -0.91 0.09", "S 0.64 -1.84 1.39", "S -1.03 3.48 -1.62", "S -3.02 0.19 -1.59", "S 2.66 -2.95 -1.39", "S 2.39 1.28 1.34", "S 4.35 0.20 -1.39", "S -2.78 -1.78 1.32", "S -4.60 1.32 1.35", "S -2.85 4.38 1.29", "S 2.48 3.35 -1.46", "S 0.67 4.49 1.39", "Hf 0.89 -4.00 0.09"], "next_states_found": [{"higher_by_eV": {"HSE06": 0.15}, "net_spin_μB": 0, "structure": "One S lies 0.53 Å outwards and 1.04 Å sideways from a site of S, with 1 O at 1.58 Å, 1 S at 2.12 Å and 1 Hf at 2.59 Å. From it, that site's other neighbours are 2 Hf at 3.42 and 3.83 Å. One O lies 0.77 Å inwards and 0.10 Å sideways from a site of S, with 3 Hf at 2.05 and 2.12 (×2) Å. One O lies 0.06 Å outwards and 0.86 Å sideways from a site of S, with 1 S at 1.58 Å and 1 Hf at 2.05 Å. Those two sites are 3.65 Å apart, in one plane of atoms. Of the host's atoms, these have drawn apart: Hf–S from 2.55 to 3.47 Å. The sheet bends by 0.2 Å across the cell."}]}, {"charge": 1, "method": "HSE06", "net_spin_μB": 1, "structure": "One O lies 0.93 Å inwards and 0.09 Å sideways from a site of S, with 3 Hf at 2.07, 2.11 and 2.16 Å. One O lies 1.19 Å from the sheet's middle plane, with 1 S at 1.62 Å and 2 Hf at 2.25 and 2.27 Å. Of the host's atoms, these have drawn apart: Hf–S from 2.55 to 3.34 Å and Hf–S from 2.55 to 3.38 Å.", "largest_moments_μB": ["S 0.64", "O 0.14", "S 0.06"], "Bader_charges_e": ["O -1.36", "O -1.31"], "one_electron_levels_in_the_gap_eV": {"HSE06": ["1.00: down, empty, 78% on S, 13% on O, 9% on Hf"], "r²SCAN+rVV10 with spin–orbit coupling": ["0.24: empty"]}, "charge_correction_eV": 0.5, "nearest_atoms": ["O -1.15 0.37 0.39", "O 1.15 -0.37 -1.26", "S 0.05 -1.15 -2.15", "Hf -1.40 -1.64 -0.04", "Hf 0.58 1.48 -0.09", "Hf -2.93 1.42 -0.22", "Hf 2.56 -1.64 -0.01", "S -1.14 2.58 -1.65", "S 2.39 0.47 1.40", "S -3.19 -0.70 -1.63", "S 2.45 2.53 -1.47", "S 4.32 -0.59 -1.44", "S 0.54 -2.56 1.26", "S -2.97 3.48 1.27", "S -4.74 0.44 1.30", "S 0.56 3.50 1.34", "S 2.42 -3.70 -1.47", "S -3.10 -2.70 1.39", "Hf 4.28 1.52 0.01"], "next_states_found": [{"higher_by_eV": {"HSE06": 0.03}, "net_spin_μB": 1, "structure": "One S lies 0.58 Å outwards and 0.89 Å sideways from a site of S, with 1 O at 1.61 Å and 1 Hf at 2.61 Å. From it, that site's other neighbours are 2 Hf at 3.39 Å. One O lies 0.75 Å inwards and 0.10 Å sideways from a site of S, with 3 Hf at 2.10 Å. One O lies 0.19 Å inwards and 0.54 Å sideways from a site of S, with 1 S at 1.61 Å and 2 Hf at 2.25 Å. Those two sites are 3.55 Å apart."}, {"higher_by_eV": {"HSE06": 0.06}, "net_spin_μB": 1, "structure": "One S lies 0.95 Å outwards and 0.59 Å sideways from a site of S, with 1 O at 1.63 Å and 1 Hf at 2.61 Å. From it, that site's other neighbours are 2 Hf at 3.55 and 3.64 Å. One O lies 0.91 Å inwards from a site of S, with 3 Hf at 2.09 (×2) and 2.13 Å. One O lies 0.47 Å inwards and 0.23 Å sideways from a site of S, with 1 S at 1.63 Å and 3 Hf at 2.33 (×2) and 2.47 Å. Those two sites are 3.55 Å apart. The sheet bends by 0.2 Å across the cell."}]}, {"charge": 0, "method": "HSE06", "net_spin_μB": 0, "structure": "One O lies 0.83 Å inwards and 0.11 Å sideways from a site of S, with 3 Hf at 2.07 and 2.09 (×2) Å. One O lies 1.15 Å from the sheet's middle plane, with 1 S at 1.69 Å and 2 Hf at 2.08 and 2.17 Å. Of the host's atoms, these have drawn apart: Hf–S from 2.55 to 3.53 Å. The sheet bends by 0.1 Å across the cell.", "Bader_charges_e": ["O -1.35", "O -1.26"], "one_electron_levels_in_the_gap_eV": {"HSE06": [], "r²SCAN+rVV10 with spin–orbit coupling": []}, "nearest_atoms": ["O -1.43 0.07 0.50", "O 1.43 -0.07 1.11", "S 2.95 0.02 1.85", "Hf 0.26 1.05 -0.19", "Hf -3.13 1.07 -0.20", "Hf -1.37 -1.93 -0.16", "Hf 2.28 -1.86 0.24", "S 0.56 -1.07 -1.57", "S -3.25 -1.04 -1.65", "S -1.39 2.27 -1.66", "S 0.35 -3.01 1.44", "Hf 4.28 1.18 -0.08", "S 0.43 3.11 1.32", "S 2.32 2.08 -1.39", "S -3.14 3.14 1.30", "S -4.92 0.08 1.30", "S -3.15 -3.00 1.33", "S 4.10 -0.98 -1.35"], "next_states_found": [{"higher_by_eV": {"HSE06": 0.03}, "net_spin_μB": 0, "structure": "One O lies 0.85 Å inwards from a site of S, with 3 Hf at 2.09 Å. One O lies 0.70 Å from the sheet's middle plane, with 1 S at 1.71 Å and 3 Hf at 2.19 and 2.23 (×2) Å. Of the host's atoms, these have drawn apart: Hf–S from 2.55 to 3.77 Å. The sheet bends by 0.3 Å across the cell."}, {"higher_by_eV": {"HSE06": 0.11}, "net_spin_μB": 0, "structure": "One O lies 0.98 Å inwards and 0.12 Å sideways from a site of S, with 3 Hf at 2.08, 2.11 and 2.14 Å. One O lies 1.28 Å from the sheet's middle plane, with 1 S at 1.70 Å and 2 Hf at 2.10 and 2.14 Å. Of the host's atoms, these have drawn apart: Hf–S from 2.55 to 3.47 Å. The sheet bends by 0.2 Å across the cell."}]}, {"charge": -1, "method": "HSE06", "net_spin_μB": 1, "structure": "One O lies 0.69 Å inwards and 0.28 Å sideways from a site of S, with 3 Hf at 1.99 and 2.13 (×2) Å. One O lies 1.22 Å from the sheet's middle plane, in line with a site of S on the sheet's far side along the normal, with 3 Hf at 2.07 (×2) and 2.10 Å. Of the host's atoms, these have drawn together: Hf–Hf from 3.65 to 3.14 Å and Hf–Hf from 3.65 to 3.26 Å (×2). The sheet bends by 0.3 Å across the cell.", "Bader_charges_e": ["O -1.32", "O -1.25"], "holes_spread_over_the_cell": 1, "one_electron_levels_in_the_gap_eV": {"HSE06": [], "r²SCAN+rVV10 with spin–orbit coupling": []}, "charge_correction_eV": 0.5, "nearest_atoms": ["O -0.99 0.57 0.85", "O 0.99 -0.57 1.41", "Hf -2.50 1.44 -0.11", "Hf -0.59 -1.47 0.42", "Hf 0.98 1.25 0.42", "Hf 2.66 -1.54 0.59", "S 0.99 -3.14 1.72", "S 3.21 0.71 1.72", "S 1.16 -0.67 -1.32", "S -0.63 2.53 -1.39", "S -2.50 -0.72 -1.39", "S -2.61 3.56 1.38", "S -4.39 0.48 1.38", "S 1.03 3.60 1.55", "S -2.60 -2.70 1.55"]}, {"charge": -2, "method": "HSE06", "net_spin_μB": 0, "structure": "One O lies 0.70 Å inwards and 0.29 Å sideways from a site of S, with 3 Hf at 1.98 and 2.13 (×2) Å. One O lies 1.20 Å from the sheet's middle plane, in line with a site of S on the sheet's far side along the normal, with 3 Hf at 2.06 (×2) and 2.10 Å. Of the host's atoms, these have drawn together: Hf–Hf from 3.65 to 3.14 Å and Hf–Hf from 3.65 to 3.25 Å (×2). The sheet bends by 0.3 Å across the cell.", "Bader_charges_e": ["O -1.32", "O -1.26"], "one_electron_levels_in_the_gap_eV": {"HSE06": [], "r²SCAN+rVV10 with spin–orbit coupling": []}, "charge_correction_eV": 1.87, "nearest_atoms": ["O -0.99 0.57 0.82", "O 0.99 -0.57 1.38", "Hf -2.49 1.44 -0.14", "Hf 0.99 1.25 0.40", "Hf -0.58 -1.48 0.40", "Hf 2.67 -1.54 0.56", "S 1.01 -3.14 1.72", "S 3.22 0.69 1.72", "S 1.17 -0.67 -1.34", "S -2.50 -0.73 -1.41", "S -0.61 2.53 -1.41", "S -2.60 3.54 1.37", "S -4.37 0.48 1.37", "S -2.59 -2.69 1.55", "S 1.04 3.59 1.55"]}], "lowest_neutral_shapes_of_the_search": [{"method": "r²SCAN+rVV10, roughly, in the small cell", "above_the_lowest_eV": 0.0, "net_spin_μB": 0, "structure": "One O lies 0.80 Å inwards and 0.10 Å sideways from a site of S, with 3 Hf at 2.07 and 2.10 (×2) Å. One O lies 1.17 Å from the sheet's middle plane, with 1 S at 1.71 Å and 2 Hf at 2.08 and 2.17 Å. Of the host's atoms, these have drawn apart: Hf–S from 2.54 to 3.54 Å."}, {"method": "r²SCAN+rVV10, roughly, in the small cell", "above_the_lowest_eV": 0.03, "net_spin_μB": 0, "structure": "One O lies 0.82 Å inwards from a site of S, with 3 Hf at 2.09 Å. One O lies 0.66 Å from the sheet's middle plane, with 1 S at 1.72 Å and 3 Hf at 2.18 and 2.22 (×2) Å. Of the host's atoms, these have drawn apart: Hf–S from 2.54 to 3.76 Å. The sheet bends by 0.2 Å across the cell."}, {"method": "r²SCAN+rVV10, roughly, in the small cell", "above_the_lowest_eV": 0.3, "net_spin_μB": 0, "structure": "One O lies 0.79 Å inwards from a site of S, with 3 Hf at 2.11 Å. One O lies 1.12 Å from the sheet's middle plane, with 1 S at 1.71 Å and 2 Hf at 2.10 and 2.17 Å. Of the host's atoms, these have drawn apart: Hf–S from 2.54 to 3.60 Å."}, {"method": "r²SCAN+rVV10, roughly, in the small cell", "above_the_lowest_eV": 0.42, "net_spin_μB": 0, "structure": "One O lies 0.73 Å inwards and 0.07 Å sideways from a site of S, with 3 Hf at 2.04, 2.09 and 2.25 Å. One O lies 1.29 Å from the sheet's middle plane, with 1 S at 1.70 Å and 2 Hf at 2.09 and 2.13 Å. Of the host's atoms, these have drawn apart: Hf–S from 2.54 to 3.58 Å."}], "run_times": ["r²SCAN+rVV10 single point in our DFT code (36 atoms): 14 s on 4 vCPUs (AMD EPYC).", "r²SCAN+rVV10 rough relaxations of the search, up to eight in turn, in our DFT code, 18 runs (37 atoms): 128 to 1,671 s each on 4 vCPUs (AMD EPYC, Intel Xeon).", "relaxations with a learned potential, and not DFT (37 atoms): 12 s on one shared H100.", "relaxations with the learned potential PET-MAD, and not DFT (37 atoms): 134 s on 16 vCPUs (AMD EPYC).", "r²SCAN+rVV10 single point in our DFT code, 7 runs (108 to 109 atoms): 45 to 477 s each on 16 vCPUs (AMD EPYC, Intel Xeon).", "r²SCAN+rVV10 relaxation in our DFT code, 13 runs (109 atoms): 105 to 1,281 s each on 16 vCPUs (AMD EPYC, Intel Xeon).", "HSE06 single point in our DFT code (108 atoms): 14 s on one H200.", "HSE06 relaxation in our DFT code, 10 runs (109 atoms): 414 to 5,692 s each on 16 vCPUs (AMD EPYC, AMD EPYC 9755, Intel Xeon).", "HSE06 relaxation in our DFT code, 3 runs (109 atoms): 22 to 31 s each on one H200.", "HSE06 relaxation in our DFT code (109 atoms): 25 s on one H100.", "HSE06 search for a lower electronic state in our DFT code, 5 runs (109 atoms): 62 to 75 s each on one H100.", "r²SCAN+rVV10 search for a lower electronic state in our DFT code, 7 runs (109 atoms): 214 to 828 s each on 16 vCPUs (AMD EPYC, Intel Xeon).", "screened hybrid single point in our DFT code (108 atoms): 819 s on 16 vCPUs (AMD EPYC).", "screened hybrid single point with a search for a lower electronic state in our DFT code, 4 runs (109 atoms): 67 to 232 s each on one H100.", "rev-vdW-DF2 single point in our DFT code (108 atoms): 36 s on 16 vCPUs (AMD EPYC).", "rev-vdW-DF2 relaxation with a search for a lower electronic state in our DFT code, 5 runs (109 atoms): 97 to 500 s each on 16 vCPUs (AMD EPYC, Intel Xeon).", "r²SCAN+rVV10 spin–orbit single point in our DFT code (108 atoms): 107 s on 32 vCPUs (AMD EPYC).", "r²SCAN+rVV10 spin–orbit single point with a search for a lower electronic state in our DFT code, 5 runs (109 atoms): 27 to 50 s each on one H100.", "HSE06 search for a lower electronic state in our DFT code, in which at least one calculation stopped for want of memory (109 atoms): 607 s on 16 vCPUs (AMD EPYC).", "HSE06 search for a lower electronic state in our DFT code (109 atoms): 1,427 s on 60 vCPUs (Intel Xeon).", "HSE06 search for a lower electronic state in our DFT code (109 atoms): 60 s on one H200.", "screened hybrid single point with a search for a lower electronic state in our DFT code (109 atoms): 64 s on one H200."]}